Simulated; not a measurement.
{"material": "amorphous Ta₆₃Hf₃₇ oxide", "family": "amorphous high-κ oxides", "design": {"base": "Hf", "second": "Ta", "second_percent": 63, "third": null, "third_percent": 0, "fourth": null, "fourth_percent": 0, "nitrogen": 0}, "nominal_atomic_percent": {"Hf": 11.16, "O": 69.83, "Ta": 19.0}, "method": "The learned potential PET-MAD-S 1.6 cooled 6 melts of about 98 atoms (starting temperature 4500 K) at 98 to 99 K/ps, with its pressure corrected to DFT's, to 45% of their starting temperature, and then to 300 K in a few ps. r²SCAN+rVV10 then relaxed each glass's atoms and volume at 0 K. Springs kept the hot anions from pairing. So fast a quench leaves more disorder than a real glass has, and the composition may really crystallise or unmix. VASP then calculated the cells in r²SCAN+rVV10 at one k-point, without spin. A cell counts as relaxed if no force is over 0.15 eV/Å. A learned potential proposes how the ions follow a strain or a field, and directions in which it slides are pinned. That can leave one cell's modulus a fifth too high. The moduli are Voigt's averages, an upper bound. Neighbours are counted within 1.32 times the cation's usual distance to its three nearest anions, and their means are over the cations. The mean bond length averages each kind of bond's median. The formation energy is from the elements' crystals and molecules, whose runs had their own cutoff and k-meshes, with no correction. The electrons' responses are plain r²SCAN's. The spectrum is of independent electrons on a finer mesh, with the empty bands raised by HSE06's shift. Tauc's line is fitted where α is 30,000 to 200,000 per cm, and no gap is given where it ends well below the cells' lowest transitions. The index is at 633 nm, from ε∞ in a finite field, with that spectrum's dispersion.", "check_against_measurements": {"summary": "Against measurements on dense films and bulk glasses of oxides and oxynitrides, this method's mean error, and its root-mean-square error in a change, were: density 1% low and 5% (45 cases); Young's modulus 18% low and 21% (29 cases); index 1% high and 3% (34 cases); dielectric constant κ 3% low and 37% (76 cases); Tauc gap 13% low and 23% (31 cases, and 1 with no value). Over amorphous materials of all sorts, they were 1% high and 2% for 50 bond lengths, and 1% high and 13% for 53 coordination numbers. No formation energy or thermal conductivity was compared.", "properties": {"density": {"bar": "met", "least_change_taken_as_resolved": "12%"}, "Young's modulus": {"bar": "missed, with an error in a change of 21% (23% among films), against a bar of 11% and 64% for predicting no change", "least_change_taken_as_resolved": "26%"}, "refractive index": {"bar": "missed, with an error in a change of 4.1% among films, against a bar of 3.5% and 19% for predicting no change", "least_change_taken_as_resolved": "7%"}, "dielectric constant κ": {"bar": "missed, with an error in a change of 37% (45% among films), against a bar of 15% and 90% for predicting no change", "least_change_taken_as_resolved": "57%"}, "Tauc gap": {"bar": "missed, with an error in a change of 23%, against a bar of 9% and 39% for predicting no change", "least_change_taken_as_resolved": "26%"}, "mean bond length": {"bar": "missed, with an error in a change of 2.7% among films, against a bar of 2% and 22% for predicting no change", "least_change_taken_as_resolved": "4%"}, "mean coordination number": {"bar": "missed, with an error in a change of 13% (15% among films), against a bar of 10% and 69% for predicting no change", "least_change_taken_as_resolved": "17%"}}}, "density_g_per_cm3": {"mean": 8.126, "standard_error": 0.167, "cells": 6}, "youngs_modulus_gpa": {"mean": 103.938, "standard_error": 7.476, "cells": 6}, "refractive_index": {"mean": 2.086, "standard_error": 0.034, "cells": 4}, "static_dielectric_constant": {"mean": 18.274, "standard_error": 1.476, "cells": 4}, "tauc_gap_ev": {"mean": 4.772, "standard_error": 0.057, "cells": 4}, "mean_coordination": {"mean": 5.893, "standard_error": 0.117, "cells": 6}, "mean_bond_length_angstrom": {"mean": 2.019, "standard_error": 0.009, "cells": 6}, "formation_energy_ev_per_atom": {"mean": -3.25, "standard_error": 0.01, "cells": 6}, "reuss_lower_bound_on_youngs_modulus_gpa": 92.119, "neighbours": {"Hf": {"O": {"number": 6.227, "median_distance_angstrom": 2.097}}, "O": {"Hf": {"number": 0.998, "median_distance_angstrom": 2.097}, "Ta": {"number": 1.549, "median_distance_angstrom": 1.969}}, "Ta": {"O": {"number": 5.696, "median_distance_angstrom": 1.969}}}, "spectrum": {"note": "Near and below the gap it includes the defect states that so fast a quench leaves.", "photon_energy_ev": [3.8, 4.3, 4.8, 5.3, 5.8, 6.3, 6.8, 7.3, 7.8], "epsilon_2": [0.0, 0.0, 0.04, 0.593, 2.116, 3.951, 4.919, 5.164, 5.032]}, "notes_on_the_results": {"remarks": ["HSE06's highest filled and lowest empty levels at Γ, which may be a defect's, lie 4.80, 4.95, 4.57, 4.62 eV apart in the cells. It puts the six levels on each side of the gap 1.06 eV further apart, on average, than r²SCAN does.", "Tauc's line is fitted to the cells' mean r²SCAN spectrum of independent electrons, raised by that much, where α is 30,000 to 200,000 cm⁻¹. α first reaches 10,000 cm⁻¹ at 4.95 eV and 100,000 cm⁻¹ at 5.50 eV.", "The cells' own indices are 2.127, 1.996, 2.152, 2.067, and those cells' mean density is 8.058 g/cm³."]}, "run_times": ["melt and quench on the learned potential PET-MAD-S 1.6 (with VASP's single points, to correct its pressure), 5 runs (96 to 103 atoms): 3,017 to 7,471 s each on 4 vCPUs (AMD EPYC, Intel Xeon).", "r²SCAN+rVV10 relaxation in VASP, 6 runs (96 to 103 atoms): 338 to 2,321 s each on 16 vCPUs (AMD EPYC, Intel Xeon).", "r²SCAN response to a field in VASP, 4 runs (96 to 103 atoms): 864 to 2,999 s each on 16 vCPUs (AMD EPYC, Intel Xeon).", "r²SCAN+rVV10 force constants in VASP, 4 runs (96 to 103 atoms): 497 to 712 s each on 16 vCPUs (AMD EPYC, Intel Xeon).", "r²SCAN+rVV10 elastic constants in VASP, 6 runs (96 to 103 atoms): 759 to 1,683 s each on 16 vCPUs (AMD EPYC, Intel Xeon).", "HSE06 levels in VASP, 4 runs (96 to 103 atoms): 157 to 416 s each on 16 vCPUs (AMD EPYC, Intel Xeon).", "r²SCAN optical spectrum in VASP, 4 runs (96 to 103 atoms): 509 to 1,037 s each on 16 vCPUs (AMD EPYC, Intel Xeon).", "melt and quench on the learned potential PET-MAD-S 1.6 (103 atoms): 3,947 s on 4 vCPUs (Intel Xeon)."]}